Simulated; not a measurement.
{"formula": "Ba3V2Se8", "space_group": "R-3m", "property": "orbital make-up of the electronic states", "method": {"name": "r²SCAN+rVV10, with Löwdin's projections of the states", "program": "our DFT code", "known_error": "In our tests on 61 crystals, our DFT code and VASP agreed within 0.05 eV on a centre and 1 point on a share nine times in ten, but another choice of orbitals often changes a share by 10 to 60% of itself, and typically moves a centre by 0.1 eV, or by 0.3 for an early metal's d and 0.7 for a metal's p."}, "notes": ["Our DFT code projects the states on free atoms' orbitals, made orthogonal by Löwdin's method, and our own script averages over energy, so counts and shares are approximate.", "A shell's centre is the mean energy of the middle 80% of its filled states, over all its element's atoms, and its marks are the means around their 10% and 90% points. Its count includes its share of the bonds, so a formally empty shell has one too.", "Energies are from the valence-band top, and states are counted down to −17 eV. A shell may have gaps between its marks, so its centre is a mean and needn't be a level. Weight in a distant band can pull a mark far out, and the centre too.", "The shares of the highest filled and the lowest empty state are means over any states that are degenerate with them. Those within 0.3 eV can differ, since a flatter band nearby can outweigh that state.", "The rest of the states lies in shells that aren't named, such as most elements' outer s, or in no orbital, as between the atoms. Most metals' empty p shells aren't projected on, so their neighbours' counts and shares take in part of that weight.", "The empty d shell of Ba is projected on for the shares, and not for the counts.", "The d shell of Ba is wide enough to take in part of the neighbours' states, so its weight in the filled states can be too high.", "These states are calculated without spin–orbit coupling, which would split Ba 5p and Se 4p."], "caution": "The crystal's structure or ground state is in some doubt; see the notes after the results.", "values": {"filled_shells": {"Ba 5p": {"electrons_per_atom": 6.0, "centre_eV": -13.05, "lower_mark_eV": -13.6, "upper_mark_eV": -12.1}, "V 3d": {"electrons_per_atom": 3.8, "centre_eV": -2.5, "lower_mark_eV": -5.1, "upper_mark_eV": -1.4}, "Se 4p": {"electrons_per_atom": 4.8, "centre_eV": -2.23, "lower_mark_eV": -3.7, "upper_mark_eV": -0.7}}, "shares_within_0.3_eV_of_the_valence_band_top_percent": {"Se 4p": 94, "Ba 5d": 2, "V 3d": 2, "the rest": 2}, "shares_within_0.3_eV_of_the_conduction_band_bottom_percent": {"V 3d": 71, "Se 4p": 19, "Ba 5d": 5, "the rest": 6}, "shares_of_the_highest_filled_state_percent": {"Se 4p": 99, "the rest": 1}, "shares_of_the_lowest_empty_state_percent": {"V 3d": 74, "Se 4p": 13, "Ba 5d": 6, "the rest": 7}}, "structure": {"cell": {"a": 6.942, "c": 27.347}, "sites": [["Ba", "3a", 0, 0, 0], ["Ba", "6c", 0, 0, 0.2099], ["V", "6c", 0, 0, 0.4075], ["Se", "6c", 0, 0, 0.3251], ["Se", "18h", 0.1595, 0.8405, 0.1052]], "relaxed_in": "r²SCAN+rVV10", "starting_structure": "a calculated one from the Open Quantum Materials Database"}, "ground_state": {"method": "r²SCAN+rVV10", "program": "our DFT code", "energy_above_hull_meV_per_atom": 14, "magnetic_order": "none"}, "notes_on_the_results": {"notes": ["The highest energy at which Ba 5p holds most of the states is −12.69 eV, with no empty range between that and the next filled states.", "The remaining notes are on the crystal's structure and ground state.", "At its size, the gap in r²SCAN+rVV10 is typically 20 to 40% too narrow, by our tests, and can be under half the real one."]}, "run_times": {"this_property": ["Our DFT code, r²SCAN+rVV10 single point with density of states, 2 runs (13 atoms, 5×5×5 k-mesh, 10×10×10 k-mesh for the density of states): 36 to 40 s each on 16 vCPUs (AMD EPYC).", "Of these, the runs added for the analysis of the shells (methods run: r²SCAN+rVV10) used 11 vCPU-minutes.", "Of these, the runs added for the analysis of the band edges (methods run: r²SCAN+rVV10) used 9.6 vCPU-minutes.", "A calculation may also rest on runs that weren't added for it."]}}